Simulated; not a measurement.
{"formula": "NaCm2F9", "space_group": "Cc", "property": "magnetic ground state among collinear orders", "method": {"name": "r²SCAN", "program": "dft", "known_error": "On compounds of Ce, Yb and the actinides in our tests, it told rightly whether a magnet has a net moment or is an antiferromagnet in 29 of 41, and gave moments to 30 of 43 that have no magnetic order."}, "notes": ["The moments are spins alone, and a site's is that within a sphere whose radius is about 0.4 of its atom's shortest bond.", "A label such as Cm1 counts that element's sites, in the structure's order.", "The values with spin–orbit coupling rest on a further run, with no atom moved and the spins started along c. All the others leave it out.", "Nearly all the compounds of Cm from which the hull is built are copies of like elements' compounds, so a missing competing phase is likelier than usual.", "A partly filled 5f shell has several states in r²SCAN, and a calculation can end in one that is up to 0.1 eV per atom above the lowest, with another gap and another ranking of the magnetic orders.", "The moments on curium are the spins alone, without the orbital moment, which opposes the spin and is usually as large or larger. The real moments on curium, and their order, may be quite different, or they may vanish.", "r²SCAN puts the filled 5f levels of curium too high and the empty ones too low, so the real gap may be much wider than r²SCAN's, as it was by 1.5 to 2 eV in our tests of three dioxides.", "With spin–orbit coupling a gap in r²SCAN is usually too narrow, so it needn't be nearer the real one than the gap without."], "caution": "Some of these results are doubtful; see the notes after them.", "structure": {"cell": {"a": 11.421, "b": 6.945, "c": 8.516, "beta": 104.75}, "sites": [["Na", "4a", 0, 0.1119, 0], ["Cm", "4a", 0.1765, 0.3961, 0.4064], ["Cm", "4a", 0.2752, 0.1062, 0.798], ["F", "4a", 0.1141, 0.1132, 0.2708], ["F", "4a", 0.1192, 0.1724, 0.5674], ["F", "4a", 0.1243, 0.2663, 0.8624], ["F", "4a", 0.1415, 0.4533, 0.1382], ["F", "4a", 0.2982, 0.0479, 0.0589], ["F", "4a", 0.3271, 0.2278, 0.3454], ["F", "4a", 0.3302, 0.3245, 0.6299], ["F", "4a", 0.3352, 0.3961, 0.9221], ["F", "4a", 0.4734, 0.0752, 0.8444]], "relaxed_in": "r²SCAN", "starting_structure": "a guess, made by putting other elements into another crystal's structure, with its cell estimated from like compounds, by learned potentials and a fit to DFT's volumes"}, "values": {"magnetic_order": "ferromagnetic", "kind_of_order_is_decided_in_this_method": true, "net_moment_μB_per_formula_unit": 12.0, "magnetisation_T": 0.86, "site_moments_μB": {"Cm1": 5.7, "Cm2": 5.66, "F2": -0.04, "F3": -0.05, "F6": -0.05, "F7": -0.06}, "with_spin_orbit": {"sizes_of_spin_moments_μB": {"Cm": 5.44}, "net_spin_moment_μB_per_formula_unit": 11.62}, "without_it_on_the_same_k_points": {"sizes_of_spin_moments_μB": {"Cm": 5.68}, "net_spin_moment_μB_per_formula_unit": 12.0}, "list_of_orders": [{"order": "parallel spins", "energy_meV_per_magnetic_atom": 0}, {"order": "spins opposed in half of the Cm1–Cm2 pairs at 3.82 Å, none at 4.44 Å, all of the Cm1–Cm1 pairs at 4.50 Å and all of the Cm2–Cm2 pairs at 4.51 Å", "energy_meV_per_magnetic_atom": 6.2}, {"order": "spins opposed in 3/8 of the Cm1–Cm2 pairs at 3.82 Å, none at 4.44 Å, 1/4 of the Cm1–Cm1 pairs at 4.50 Å and 1/4 of the Cm2–Cm2 pairs at 4.51 Å", "energy_meV_per_magnetic_atom": 6.4}, {"order": "spins opposed in half of the Cm1–Cm2 pairs at 3.82 Å, all at 4.44 Å, all of the Cm1–Cm1 pairs at 4.50 Å and all of the Cm2–Cm2 pairs at 4.51 Å", "energy_meV_per_magnetic_atom": 11.7}]}, "ground_state": {"method": "r²SCAN", "program": "dft", "energy_above_hull_meV_per_atom": 0}, "notes_on_the_results": {"notes": ["By their coarse meshes of k-points, the list's energies can be several meV off.", "The pairs that F bridges at over 140° are Cm–F–Cm at 4.44 Å (169°) and 4.50 Å (155 to 159°).", "This is the lowest state found from 12 collinear starts. The list's distances and energies, per Cm, are from rougher runs with fewer k-points, on the structure relaxed from parallel spins. With the full k-points, and relaxed only where that promised a gain, the best other state lies 6.2 meV per Cm higher. The list leaves out further states, from +7.8 up."]}}